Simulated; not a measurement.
{"formula": "MnFe8", "space_group": "I4/mmm", "property": "plasma frequency and Fermi velocity", "method": {"name": "r²SCAN", "program": "The DFT code and BoltzTraP2 26.3.1", "known_error": "In our tests on 28 metals, its plasma frequencies missed the measured ones by 13% in the median and were mostly too high, most of all in the magnets Fe and FeSn, at 1.7 and 2.6 times the measured."}, "notes": ["BoltzTraP2 interpolated the bands from 465 irreducible k-points. The sums over the Fermi surface are at 300 K, without spin–orbit coupling. The plasma frequency is Drude's, unscreened. All electrons are taken to have one mean free path λ, which isn't calculated. Correlations that make electrons heavier are left out.", "These are the figures of the magnetic order that is given, and can change much with that order.", "The remaining notes are on the crystal's structure and ground state.", "r²SCAN puts the magnetic metals Cr, Fe and Co too low in energy beside many of their compounds, so one that has been made can seem unstable, most of all where that element is among its competing phases.", "r²SCAN can give a metal moments that are too large, or that the real one lacks, and can choose the wrong order."], "caution": "The crystal's structure or ground state is in some doubt; see the notes after the results.", "values": {"plasma_frequency_eV": 4.11, "rms_fermi_velocity_1e5_m_per_s": 3.29, "resistivity_times_mean_free_path_1e-16_ohm_m2": 12.4, "lowest_plasma_frequency_eV": 3.87, "highest_plasma_frequency_eV": 4.57, "resistivity_times_mean_free_path_along_best_axis_1e-16_ohm_m2": 9.23, "resistivity_times_mean_free_path_along_worst_axis_1e-16_ohm_m2": 14.9, "spin_polarisation_of_current_percent": 51}, "structure": {"cell": {"a": 8.434, "c": 3.007}, "sites": [["Mn", "2a", 0, 0, 0], ["Fe", "8h", 0.3297, 0.3297, 0], ["Fe", "8i", 0.3335, 0, 0]], "relaxed_in": "r²SCAN", "starting_structure": "a calculated one from the Alexandria database"}, "ground_state": {"method": "r²SCAN", "program": "dft", "energy_above_hull_meV_per_atom": 47, "magnetic_order": "ferrimagnetic"}, "notes_on_the_results": {"notes": ["The plasma frequency is 3.87 eV in the ab plane and 4.57 along c, with a root mean square of 4.11.", "The resistivity times λ is 14.9 × 10⁻¹⁶ Ω m² in the ab plane and 9.23 along c, with a harmonic mean of 12.4.", "The mean plasma frequency is 3.58 eV for the majority spin and 2.04 eV for the minority spin, which add in squares. In these sums the two spins have 0.16 and 0.55 states per eV and atom, with root-mean-square velocities of 5.98 and 1.85 × 10⁵ m/s. With one relaxation time, the current's spin polarisation is 51%, in favour of the majority spin.", "The remaining notes are on the crystal's structure and ground state.", "The crystal's relaxation moved far from the starting structure."]}, "run_times": {"this_property": ["r²SCAN single point with band energies, 6 runs (9 atoms, 1,029 k-points, spin-polarised): from 14 s (bands at 81 k-points) to 50 s (bands at 232 k-points) on 16 vCPUs (AMD EPYC), summing to 2.7 min.", "BoltzTraP2, band interpolation and Boltzmann transport, 3 runs (9 atoms): from 11 s (16 bands, 81 irreducible k-points) to 13 s (15 bands, 210 irreducible k-points) on 4 vCPUs, summing to 35 s.", "Together these used 46 vCPU-minutes."]}}